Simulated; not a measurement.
{"formula": "Li2BaSe2", "space_group": "I4/mmm", "property": "refractive index and optical absorption", "method": {"name": "r²SCAN by independent particles, moved to HSE06's gap, without excitons, local fields, phonons or spin–orbit coupling", "program": "dft", "known_error": "In our tests on 54 crystals with direct gaps over 1.2 eV, it missed the refractive index measured below the gap by 3% on average, while Abbe numbers were about a quarter too high, and absorption near the edge was often only half the measured."}, "notes": ["The onsets share the error of HSE06's gap. In our tests on 150 semiconductors to which it gave 1 to 4 eV, HSE06 missed the measured gap by 0.3 eV on average, and was up to about 1 eV too narrow in ionic ones.", "The remaining notes are on the crystal's structure and ground state.", "The gap in r²SCAN is typically 20 to 30% too narrow, by our tests."], "caution": "Some of these results are doubtful; see the notes after them.", "values": {"refractive_index_at_long_wavelengths": 2.24, "electronic_permittivity": 5.02, "refractive_index_at_589_nm": 2.36, "refractive_index_at_589_nm_by_polarisation": {"across c": 2.35, "along c": 2.37}, "birefringence_at_long_wavelengths": 0.015, "birefringence_at_589_nm": 0.022, "abbe_number": null, "onset_of_direct_absorption_at_1_per_μm_eV": 2.94, "onset_above_band_gap_eV": 0.35, "onset_of_direct_absorption_at_10_per_μm_eV": 3.82, "direct_absorption_at_589_nm_per_μm": 0, "efficiency_of_an_ideal_solar_cell_0.5_μm_thick_by_direct_absorption_percent": 4.7}, "structure": {"cell": {"a": 4.133, "c": 13.531}, "sites": [["Li", "4d", 0, 0.5, 0.25], ["Ba", "2a", 0, 0, 0], ["Se", "4e", 0, 0, 0.3622]], "relaxed_in": "r²SCAN", "starting_structure": "a calculated one from the Alexandria database"}, "ground_state": {"method": "r²SCAN", "program": "dft", "energy_above_hull_meV_per_atom": 31, "magnetic_order": "none"}, "notes_on_the_results": {"notes": ["Every transition is moved up by 0.46 eV, which makes the least direct gap 2.59 eV, as in HSE06. That is also its band gap.", "The transition across r²SCAN's least direct gap, at Γ, is forbidden or nearly so: its Kane energy 2|p|²/m is under 0.01 eV. The first transition at that point whose mean Kane energy is 1 eV or more lies 0.34 eV higher.", "Direct absorption that is under 1 per μm, but can still matter in a thick piece, begins at the least direct gap of 2.59 eV.", "Some polarisation reaches 1 per μm at 2.93 eV, and at 3.43 eV all of them do, a spread of 0.50 eV. By axis, it is first reached at 2.93 eV across c and 3.43 eV along c.", "Up to 10 eV, the mean ε₂, smoothed by 0.1 eV, has peaks of 9.4 at 5.5 eV and 9.3 at 6.8 eV.", "The mean index rises by 0.1052 from 656 to 486 nm, for an Abbe number of 12.9, which doesn't count, since the crystal absorbs at or near those wavelengths.", "Sunlight (AM1.5G) offers 5.2 mA/cm² above the band gap of 2.59 eV, of which a film 500 nm thick on a mirror, with no reflection at its front, absorbs 2.3. With only the radiative loss of a perfect absorber with that gap, a film's efficiency would be 4.7%.", "Spin–orbit coupling, which is left out, narrows the band gap by 0.06 eV, and may move the onsets by as much."]}, "run_times": {"this_property": ["HSE06 single point with band energies (5 atoms, 72 k-points, bands at 1 k-point): 7 s on 16 vCPUs (AMD EPYC).", "r²SCAN single point with independent-particle optics (5 atoms, 147 k-points, 52 bands, k·p interpolation between the k-points): 33 s on 4 vCPUs (Intel Xeon).", "r²SCAN single point with independent-particle optics (5 atoms, 147 k-points, 1 k-point for the optics, 15 empty bands): 11 s on 4 vCPUs (Intel Xeon).", "Together these used 4.8 vCPU-minutes."]}}